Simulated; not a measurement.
{"material": "amorphous SiO₂/largely crystalline HfO₂ with an oxide layer of 75% Sr and 25% Nb", "family": "dipole layers between amorphous silica and largely crystalline hafnia", "design": {"dopant": "Nb", "codopant": "Sr", "share": 75}, "added_cations_1e14_per_cm2": {"Nb": 1.81, "Sr": 5.44}, "method": "Learned potentials made this structure. NEP89 quenched the two films, and PET-MAD relaxed them, and then, with every mass set to 25 u, melted the middle of the stack at 5000 K, held it at 3200 K for 4.5 ps, cooled it to 1400 K in 9 ps and then to 100 K, and relaxed it. r²SCAN at 500 eV (PAW, Γ point, dipole correction) then relaxed it for up to 12 steps, towards 0.12 eV/Å. Atoms tagged 0 stayed where the potentials put them, and those tagged 2 moved as one body. The undoped stacks' and crystalline oxides' values were calculated beforehand in the DFT code, with the same PAW files. A threshold shift is the vacuum step of a blank, which is the same stack with a layer of HfO₂, less this stack's.", "check_against_measurements": "This method missed its check: for six elements, differences between mean shifts were 0.32 V off, where 0.25 was allowed and predicting no change gives 0.44. That supports a large change's direction, and not its size. The other quantities are unchecked. No measured shift was compared for Nb. Measured with Sr alone, in other stacks: the most negative of five caps of unknown dose (Kirsch et al., Applied Physics Letters, 2008), whose shifts were 0.25 to 0.6 V in size (Sivasubramani et al., VLSI Symposium 2007).", "limits": "There is no silicon channel, gate metal or fixed charge, and the layer was put at the interface by hand. The potentials have no explicit long-range electrostatics. PET-MAD's energies favour large dipoles more than r²SCAN's do, so it probably exaggerates differences between layers. The slab's free faces can set its gap. The melt's height is fixed by an assumed volume for each oxide, which the added thickness mostly repeats.", "note": "This is one small glass. Its step scatters from glass to glass by 0.6 to 1.2 V, depending on the layer, so only the mean of many is a prediction. A state's shares are as the DFT code divides it among the atoms, and another division would give other shares.", "zero_of_the_shifts": "The blank only adds HfO₂ to HfO₂, which should shift nothing, yet its vacuum step lies 0.26 ± 0.05 V from that of the stack with no layer, for an unknown cause. So the zero of these shifts is unsure by about that much, and those from the blank were mostly more negative than the measured ones.", "threshold_shift_of_all_cells_V": {"mean": -0.974, "standard_error": 0.083, "cells": 128, "mean_from_the_stack_with_no_layer": -0.709}, "r2SCAN": {"vacuum_step_hafnia_less_silica_eV": -1.428, "slab_gap_eV": 3.156, "highest_filled_state_shares": {"Si": 0.05, "O": 0.95, "Hf": 0.0, "Nb": 0.0, "Sr": 0.01}, "lowest_empty_state_shares": {"Si": 0.01, "O": 0.34, "Hf": 0.05, "Nb": 0.58, "Sr": 0.02}, "threshold_shift_V": -0.594, "largest_force_left_eV_per_angstrom": 0.119, "dopants": {"Nb": {"effective_coordination_number": 4.87, "oxygen_bond_angstrom": 1.945, "share_of_its_oxygens_on_Si": 0.18, "share_of_its_oxygens_on_Hf": 0.64}, "Sr": {"effective_coordination_number": 5.66, "oxygen_bond_angstrom": 2.562, "share_of_its_oxygens_on_Si": 0.52, "share_of_its_oxygens_on_Hf": 0.48}}, "Si_O_Si_bridges": 43, "oxygens_on_one_Si": 10, "O_O_bonds": 0}, "structure_from_the_learned_potentials": {"cell_angstrom": [10.5, 10.5, 29.0], "elements": "Si O Si O Si O Si Si O O O Si O Si O O O Si O O O O Si O Si O O O O Si O O O O O O Si Si Si Si Si O O O O O Si O O O O O O O O O Si O O O Si Si O O O Si O Si O O Si Si O O Hf Hf O O Hf O Hf O O O O Hf Hf O Hf O Hf O O Hf O O O O O Hf O Hf O O O O Hf O O O O Hf O O Hf O O Hf Hf O O Hf O Hf Hf O Hf O O O Hf O O O Hf O O O O O O Hf Hf O Nb O Nb Sr O O O Sr Sr O O O Sr O O O Sr Sr O", "tags": "0101000011111101111111011001100100101110100001111000001000010100110100101212211221211221122211122111212111112212111122111222121212212212221212221111111111111111111", "positions_angstrom": [[3.743, 9.258, 7.15], [5.227, 3.266, 10.995], [0.996, 9.025, 6.308], [2.988, 2.04, 10.714], [5.669, 6.847, 7.316], [3.729, 0.395, 7.363], [1.188, 6.043, 5.989], [9.689, 3.949, 5.758], [6.374, 9.012, 11.058], [1.21, 8.187, 12.746], [9.49, 1.691, 13.256], [8.708, 0.912, 9.124], [1.821, 6.922, 9.691], [1.852, 5.38, 10.228], [6.398, 7.084, 8.741], [9.543, 6.226, 15.212], [4.552, 1.338, 12.683], [0.622, 6.436, 15.73], [0.466, 4.671, 9.762], [8.332, 7.974, 13.704], [5.732, 3.547, 13.685], [2.412, 2.705, 13.396], [3.985, 4.706, 6.11], [8.576, 9.852, 9.464], [2.925, 1.637, 12.361], [5.349, 4.508, 5.184], [6.988, 3.467, 7.018], [8.973, 1.746, 10.494], [3.729, 8.674, 12.022], [10.188, 5.199, 8.423], [9.614, 4.097, 7.385], [8.52, 7.653, 10.635], [8.946, 6.193, 8.708], [3.477, 3.138, 6.349], [1.983, 5.657, 11.834], [4.702, 2.614, 8.43], [5.634, 2.55, 12.405], [8.806, 6.475, 13.642], [4.018, 3.056, 9.923], [4.295, 1.884, 7.046], [8.591, 1.299, 12.015], [2.595, 9.152, 6.001], [4.532, 5.652, 7.361], [8.241, 4.316, 5.052], [0.747, 9.041, 7.919], [3.187, 4.519, 9.796], [1.108, 6.548, 12.862], [7.661, 5.356, 13.805], [10.055, 6.111, 12.672], [8.18, 1.117, 6.014], [0.695, 7.567, 5.642], [9.844, 1.242, 8.023], [0.072, 10.287, 5.82], [0.232, 5.026, 5.171], [1.539, 9.365, 10.443], [2.716, 5.594, 5.585], [6.854, 4.629, 5.867], [5.634, 1.477, 6.234], [7.288, 1.22, 8.425], [7.076, 1.824, 12.343], [9.772, 1.103, 6.372], [7.929, 9.142, 10.782], [5.046, 8.304, 6.813], [3.22, 8.6, 8.543], [6.945, 5.554, 10.691], [7.717, 6.516, 9.743], [6.85, 6.189, 6.376], [1.719, 8.463, 9.13], [0.929, 5.877, 7.6], [10.278, 2.436, 5.574], [2.267, 9.22, 11.914], [7.044, 1.832, 6.929], [9.754, 0.99, 16.502], [3.035, 3.044, 21.935], [7.816, 6.746, 16.453], [1.786, 6.536, 23.522], [5.889, 4.791, 23.945], [9.222, 10.21, 18.554], [2.877, 10.212, 19.768], [0.64, 4.787, 23.948], [1.787, 3.038, 23.522], [6.962, 1.342, 19.905], [8.284, 3.038, 21.936], [6.968, 1.75, 17.061], [9.215, 6.349, 18.12], [9.698, 8.286, 22.417], [7.036, 3.039, 23.522], [1.134, 6.888, 18.974], [8.177, 3.038, 19.872], [0.642, 8.287, 23.942], [4.449, 8.29, 22.417], [5.563, 10.04, 22.132], [1.67, 4.644, 19.997], [5.492, 4.858, 17.805], [7.577, 10.48, 15.01], [0.642, 1.289, 23.944], [8.283, 6.542, 21.935], [6.89, 4.535, 19.399], [6.64, 6.693, 18.103], [7.9, 6.496, 19.787], [3.082, 4.792, 23.894], [10.367, 8.344, 18.22], [0.312, 6.535, 22.132], [4.508, 4.847, 15.848], [6.78, 8.16, 20.196], [9.342, 8.198, 20.136], [7.791, 9.809, 19.935], [1.54, 2.95, 18.081], [0.314, 3.039, 22.131], [3.033, 10.038, 21.934], [1.72, 1.39, 20.032], [9.699, 4.787, 22.418], [9.572, 1.468, 20.327], [4.171, 4.737, 20.325], [5.517, 1.251, 18.47], [9.485, 3.122, 18.342], [8.333, 1.292, 23.893], [1.785, 10.037, 23.519], [0.192, 1.336, 18.63], [3.671, 8.306, 20.075], [6.646, 9.962, 18.127], [9.699, 1.289, 22.418], [5.891, 1.289, 23.947], [7.035, 6.539, 23.52], [2.954, 3.058, 19.726], [3.084, 8.289, 23.892], [2.909, 6.368, 19.82], [3.083, 1.29, 23.887], [6.127, 7.212, 15.452], [8.33, 4.79, 23.89], [4.449, 4.79, 22.418], [9.368, 4.843, 20.296], [8.334, 8.289, 23.894], [8.283, 10.04, 21.936], [0.248, 4.789, 18.603], [5.563, 3.039, 22.133], [3.034, 6.539, 21.935], [5.892, 8.292, 23.944], [8.668, 8.602, 16.766], [0.31, 10.038, 22.132], [3.958, 6.135, 18.135], [4.451, 1.289, 22.416], [7.037, 10.039, 23.523], [5.562, 6.541, 22.13], [8.076, 0.127, 16.759], [8.549, 10.128, 12.0], [5.7, 5.426, 14.486], [4.894, 8.293, 17.685], [2.085, 0.216, 12.562], [7.026, 4.799, 16.365], [1.23, 9.84, 18.6], [4.868, 6.886, 10.814], [9.967, 9.869, 14.083], [4.258, 1.319, 20.263], [1.54, 6.156, 14.394], [4.857, 6.316, 13.217], [8.032, 2.894, 14.904], [4.501, 3.046, 18.187], [0.903, 5.177, 16.685], [0.771, 7.893, 16.361], [2.472, 3.597, 15.569], [5.998, 9.159, 13.373], [3.983, 10.489, 18.106]]}, "structure_after_r2SCAN": {"cell_angstrom": [10.5, 10.5, 29.0], "elements": "Si O Si O Si O Si Si O O O Si O Si O O O Si O O O O Si O Si O O O O Si O O O O O O Si Si Si Si Si O O O O O Si O O O O O O O O O Si O O O Si Si O O O Si O Si O O Si Si O O Hf Hf O O Hf O Hf O O O O Hf Hf O Hf O Hf O O Hf O O O O O Hf O Hf O O O O Hf O O O O Hf O O Hf O O Hf Hf O O Hf O Hf Hf O Hf O O O Hf O O O Hf O O O O O O Hf Hf O Nb O Nb Sr O O O Sr Sr O O O Sr O O O Sr Sr O", "tags": "0101000011111101111111011001100100101110100001111000001000010100110100101212211221211221122211122111212111112212111122111222121212212212221212221111111111111111111", "positions_angstrom": [[3.743, 9.258, 7.15], [5.162, 3.255, 10.984], [0.996, 9.025, 6.308], [2.935, 2.017, 10.636], [5.669, 6.847, 7.316], [3.729, 0.395, 7.363], [1.188, 6.043, 5.989], [9.689, 3.949, 5.758], [6.318, 9.009, 10.971], [1.113, 8.193, 12.679], [9.384, 1.672, 13.249], [8.706, 0.891, 9.115], [1.821, 6.919, 9.676], [1.833, 5.368, 10.203], [6.398, 7.084, 8.741], [9.378, 6.123, 15.063], [4.458, 1.297, 12.627], [0.431, 6.436, 15.585], [0.45, 4.655, 9.752], [8.207, 7.932, 13.678], [5.666, 3.45, 13.656], [2.32, 2.732, 13.268], [3.985, 4.706, 6.11], [8.558, 9.827, 9.43], [2.846, 1.631, 12.28], [5.349, 4.508, 5.184], [6.988, 3.467, 7.018], [8.97, 1.713, 10.486], [3.645, 8.658, 11.991], [10.188, 5.199, 8.423], [9.614, 4.097, 7.385], [8.474, 7.64, 10.638], [8.946, 6.193, 8.708], [3.477, 3.138, 6.349], [1.917, 5.649, 11.8], [4.702, 2.614, 8.43], [5.562, 2.486, 12.359], [8.675, 6.434, 13.491], [3.981, 3.047, 9.895], [4.295, 1.884, 7.046], [8.525, 1.263, 11.988], [2.595, 9.152, 6.001], [4.532, 5.652, 7.361], [8.241, 4.316, 5.052], [0.747, 9.041, 7.919], [3.164, 4.515, 9.761], [1.003, 6.555, 12.77], [7.496, 5.356, 13.644], [9.952, 6.123, 12.539], [8.18, 1.117, 6.014], [0.695, 7.567, 5.642], [9.844, 1.242, 8.023], [0.072, 10.287, 5.82], [0.232, 5.026, 5.171], [1.496, 9.375, 10.406], [2.716, 5.594, 5.585], [6.854, 4.629, 5.867], [5.634, 1.477, 6.234], [7.288, 1.22, 8.425], [6.989, 1.751, 12.238], [9.772, 1.103, 6.372], [7.884, 9.131, 10.742], [5.046, 8.304, 6.813], [3.22, 8.6, 8.543], [6.914, 5.527, 10.662], [7.701, 6.495, 9.734], [6.85, 6.189, 6.376], [1.712, 8.458, 9.118], [0.929, 5.877, 7.6], [10.278, 2.436, 5.574], [2.188, 9.222, 11.885], [7.044, 1.832, 6.929], [9.502, 0.994, 16.297], [2.731, 3.078, 21.68], [7.587, 6.78, 16.2], [1.482, 6.57, 23.266], [5.585, 4.825, 23.69], [8.919, 10.257, 18.353], [2.598, 10.236, 19.493], [0.335, 4.821, 23.693], [1.482, 3.072, 23.266], [6.659, 1.382, 19.663], [7.98, 3.072, 21.681], [6.708, 1.793, 16.859], [8.94, 6.369, 17.884], [9.394, 8.32, 22.162], [6.732, 3.073, 23.267], [0.835, 6.94, 18.776], [7.884, 3.064, 19.616], [0.338, 8.321, 23.687], [4.144, 8.324, 22.162], [5.259, 10.074, 21.877], [1.396, 4.681, 19.763], [5.212, 4.918, 17.593], [7.331, 10.456, 14.836], [0.337, 1.323, 23.689], [7.979, 6.576, 21.68], [6.612, 4.58, 19.168], [6.367, 6.756, 17.84], [7.599, 6.522, 19.535], [2.778, 4.826, 23.639], [10.069, 8.38, 18.013], [0.008, 6.569, 21.877], [4.283, 4.856, 15.656], [6.484, 8.176, 19.977], [9.029, 8.231, 19.889], [7.463, 9.83, 19.704], [1.269, 2.958, 17.863], [0.01, 3.073, 21.876], [2.729, 10.072, 21.679], [1.442, 1.406, 19.802], [9.395, 4.821, 22.163], [9.285, 1.523, 20.08], [3.892, 4.773, 20.053], [5.218, 1.286, 18.224], [9.198, 3.156, 18.08], [8.029, 1.326, 23.638], [1.481, 10.071, 23.264], [-0.08, 1.365, 18.407], [3.391, 8.348, 19.824], [6.336, 9.988, 17.89], [9.395, 1.323, 22.163], [5.587, 1.323, 23.692], [6.731, 6.574, 23.265], [2.669, 3.087, 19.482], [2.779, 8.323, 23.637], [2.628, 6.419, 19.562], [2.779, 1.324, 23.632], [5.876, 7.228, 15.205], [8.026, 4.824, 23.635], [4.144, 4.824, 22.163], [9.073, 4.864, 20.056], [8.03, 8.323, 23.639], [7.979, 10.074, 21.681], [-0.043, 4.823, 18.405], [5.258, 3.073, 21.878], [2.73, 6.573, 21.68], [5.588, 8.326, 23.689], [8.406, 8.624, 16.589], [0.006, 10.072, 21.877], [3.676, 6.203, 17.879], [4.147, 1.323, 22.161], [6.733, 10.073, 23.268], [5.258, 6.575, 21.875], [7.797, 0.162, 16.573], [8.502, 10.095, 11.966], [5.515, 5.374, 14.304], [4.606, 8.322, 17.311], [2.012, 0.217, 12.524], [6.787, 4.833, 16.181], [0.934, 9.879, 18.351], [4.79, 6.906, 10.681], [9.833, 9.823, 14.09], [3.974, 1.336, 20.001], [1.405, 6.166, 14.301], [4.664, 6.158, 12.983], [7.959, 2.969, 14.841], [4.218, 3.082, 17.935], [0.744, 5.21, 16.56], [0.487, 7.929, 16.149], [2.283, 3.561, 15.463], [5.839, 9.111, 13.274], [3.684, 10.534, 17.816]]}, "run_times": ["melt and quench of 2 cells with the learned potential PET-MAD, 64 runs (163 atoms): 3,030 to 8,620 s each on 4 vCPUs (AMD EPYC, Intel Xeon).", "r²SCAN relaxation, 128 runs (163 atoms): 146 to 1,236 s each on 16 vCPUs (AMD EPYC, Intel Xeon).", "HSE06 single point, 4 runs (163 atoms): 432 to 804 s each on 16 vCPUs (AMD EPYC)."]}